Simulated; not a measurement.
{"formula": "PbGe3Br8", "space_group": "R-3m", "property": "orbital make-up of the electronic states", "method": {"name": "r²SCAN+rVV10, with Löwdin's projections of the states", "program": "our DFT code", "known_error": "In our tests on 61 crystals, our DFT code and VASP agreed within 0.05 eV on a centre and 1 point on a share nine times in ten, but another choice of orbitals often changes a share by 10 to 60% of itself, and typically moves a centre by 0.1 eV, or by 0.3 for an early metal's d and 0.7 for a metal's p."}, "notes": ["Our DFT code projects the states on free atoms' orbitals, made orthogonal by Löwdin's method, and our own script averages over energy, so counts and shares are approximate.", "A shell's centre is the mean energy of the middle 80% of its filled states, over all its element's atoms, and its marks are the means around their 10% and 90% points. Its count includes its share of the bonds, so a formally empty shell has one too.", "Energies are from the valence-band top, and states are counted down to −17 eV. A shell may have gaps between its marks, so its centre is a mean and needn't be a level. Weight in a distant band can pull a mark far out, and the centre too.", "The shares of the highest filled and the lowest empty state are means over any states that are degenerate with them. Those within 0.3 eV can differ, since a flatter band nearby can outweigh that state.", "The rest of the states lies in shells that aren't named, such as most elements' outer s, or in no orbital, as between the atoms.", "These states are calculated without spin–orbit coupling, which would split Br 4p and Pb 6p.", "The remaining notes are on the crystal's structure and ground state.", "Without spin–orbit coupling, the gap in r²SCAN+rVV10 of a halide of Tl or Pb is typically about 10% too narrow."], "values": {"filled_shells": {"Pb 6s": {"electrons_per_atom": 2.0, "centre_eV": -6.56, "lower_mark_eV": -8.0, "upper_mark_eV": -0.6}, "Pb 6p": {"electrons_per_atom": 1.4, "centre_eV": null, "lower_mark_eV": null, "upper_mark_eV": -1.9}, "Ge 4s": {"electrons_per_atom": 2.0, "centre_eV": -6.06, "lower_mark_eV": -8.4, "upper_mark_eV": -0.3}, "Ge 4p": {"electrons_per_atom": 1.6, "centre_eV": null, "lower_mark_eV": null, "upper_mark_eV": -2.2}, "Br 4p": {"electrons_per_atom": 5.3, "centre_eV": -2.16, "lower_mark_eV": -4.2, "upper_mark_eV": -0.6}}, "shares_within_0.3_eV_of_the_valence_band_top_percent": {"Br 4p": 76, "Ge 4s": 21, "Pb 6s": 2, "the rest": 1}, "shares_within_0.3_eV_of_the_conduction_band_bottom_percent": {"Ge 4p": 69, "Pb 6p": 10, "Br 4p": 7, "the rest": 14}, "shares_of_the_highest_filled_state_percent": {"Br 4p": 76, "Ge 4s": 23, "the rest": 1}, "shares_of_the_lowest_empty_state_percent": {"Ge 4p": 71, "Pb 6p": 12, "Br 4p": 2, "the rest": 16}}, "structure": {"cell": {"a": 8.192, "c": 19.1}, "sites": [["Pb", "3a", 0, 0, 0], ["Ge", "9e", 0.5, 0, 0], ["Br", "6c", 0, 0, 0.2503], ["Br", "18h", 0.1564, 0.8436, 0.5808]], "relaxed_in": "r²SCAN+rVV10", "starting_structure": "a calculated one from the Alexandria database"}, "ground_state": {"method": "r²SCAN+rVV10", "program": "our DFT code", "energy_above_hull_meV_per_atom": 33, "magnetic_order": "none"}, "notes_on_the_results": {"notes": ["Part of Pb 6p lies far down, among the s bands, which pull its lower mark down to −14.5 eV, and can pull its centre too, which comes out at −4.27 eV, so neither is given as a value.", "Part of Ge 4p lies far down, among the s bands, which pull its lower mark down to −13.5 eV, and can pull its centre too, which comes out at −4.12 eV, so neither is given as a value.", "The remaining notes are on the crystal's structure and ground state.", "The crystal's relaxation began in space group C2/m with 12 atoms in the primitive cell, and ended within 0.03 Å of the higher symmetry of space group R-3m."]}, "run_times": {"this_property": ["Our DFT code, r²SCAN+rVV10 single point with density of states (12 atoms, 4×4×4 k-mesh, 9×9×9 k-mesh for the density of states): 53 s on 16 vCPUs (Intel Xeon)."]}}